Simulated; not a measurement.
{"formula": "BaFe(BO3)2", "space_group": "P-1", "property": "lattice thermal conductivity", "of": {"temperature_K": 300}, "method": {"name": "the phonons' Boltzmann equation with three-phonon, four-phonon and isotope scattering but none by spins, and wave-like tunnelling between branches, on forces from r²SCAN+U", "program": "The DFT code, phono3py 4.13 and FourPhonon 1.3, with our own scripts for the force constants", "known_error": "Our test against measurement left out runs that failed such a check."}, "notes": ["The crystal is taken as perfectly ordered, and any mixing of its elements on one kind of site, as in a solid solution, would usually lower the conductivity, and greatly if their masses differ widely.", "The forces are those of the antiferromagnetic state that was calculated, at 0 K. Heat that the spins carry is left out, and so is their scattering of phonons. That scattering would lower the lattice's part, above all where the spins are disordered. In our test at 300 K, MnF₂, MnO and MnTe, and NiO and Fe₂O₃ with a U, came out at 0.7 to 1.4 times their measured conductivities, but Cr₂O₃ at 3.4 times.", "An element's sites are numbered in the order in which the structure lists them.", "Wavevectors q are in the reciprocal axes of the conventional cell.", "The remaining notes are on the crystal's structure and ground state.", "In our tests on oxides, the gap in r²SCAN with a U missed measured ones by 0.5 eV on average, and was about as often too wide as too narrow.", "r²SCAN+U can choose the wrong magnetic order, or give one to a crystal that really has none."], "caution": "Some of these results are doubtful; see the notes after them.", "values": {"conductivity_W_per_m_K": null}, "structure": {"cell": {"a": 4.835, "b": 4.971, "c": 6.354, "alpha": 91.69, "beta": 111.01, "gamma": 118.51}, "sites": [["Ba", "1a", 0, 0, 0], ["Fe", "1g", 0, 0.5, 0.5], ["B", "2i", 0.4562, 0.2353, 0.6834], ["O", "2i", 0.227, 0.3185, 0.6993], ["O", "2i", 0.2356, 0.5265, 0.3121], ["O", "2i", 0.3978, 0.9462, 0.7082]], "relaxed_in": "r²SCAN+U (U = 2.5 eV on Fe)", "starting_structure": "a calculated one from the Alexandria database"}, "ground_state": {"method": "r²SCAN+U", "program": "dft", "energy_above_hull_meV_per_atom": 85, "magnetic_order": "antiferromagnetic", "kind_of_order_is_decided_in_this_method": false}, "notes_on_the_results": {"notes": ["The conductivity isn't settled, since the fitted force constants miss the cubic forces by 25.3%, where the limit is 25%. That is a failure of the fit, which in a magnet or a metal can come of the electrons changing their state as the atoms move.", "The solution itself came to 3.44 W/(m K), as a mean over directions. That and the figures below may be far off, and count as no values. The force constants were fitted to the forces in 70 randomly displaced supercells, with Born charges found by perturbation theory with PBEsol+U, on the crystal as relaxed in that, with a U of 3.5 eV on Fe.", "By direction, the solution came to 4.57 W/(m K) along a, 4.27 along b and 2.28 along c, and its principal values are 1.71, 4.01 and 4.61. The lowest lies 4° from the normal to a and b.", "The heat capacity is 2.27 MJ/(m³ K). In displacements as large as classical thermal motion's, the cubic forces are 16% of the harmonic ones. The strongest bonds set that figure, which says little of a loosely held atom. Over all the modes, most of which carry little heat, the phonons' widths are on average 3.0% of their frequencies. Four-phonon collisions make 13% of the scattering of those that carry the heat.", "Half of the heat is carried by phonons below 56 cm⁻¹, and nine tenths below 229, in a spectrum that reaches 1325 and whose widest gap runs from 734 to 903. Half is carried by free paths of over 15 nm, in modes that hold 1.0% of the heat capacity. Half is carried by phonons that are faster than 2.8 km/s, and half by those that live longer than 5.6 ps. These medians follow whichever modes still carry the heat, so more scattering can raise them. Those figures are of the mean over directions. In the worst one, half of the heat is carried by modes that hold 0.38% of the heat capacity, and the carriers' velocities have a median component that way of 1.8 km/s, and their lifetimes a median of 8.0 ps. In the best, those are 1.2%, 2.3 km/s and 3.8 ps.", "By frequency, in steps of 50 cm⁻¹ from zero, the shares of the heat are 38, 33, 10, 7, 4 and 4%, with 5% above 300. By branch, counted from the lowest at each wavevector, the first 6 carry 18, 28, 23, 3, 6 and 4%, and the other 24 together 18%.", "These are the 8 modes with the largest shares of the heat on this mesh of 847 wavevectors, each with its number of equivalent wavevectors, its frequency, speed and lifetime, and their joint share: branch 3 at q = (1/11, −1/11, 0), ×2, 51 cm⁻¹, 6.3 km/s, 17 ps, 2.9%; branch 3 at q = (1/11, 0, −1/7), ×2, 54 cm⁻¹, 5.8 km/s, 17 ps, 2.8%; branch 3 at q = (0, 1/11, 0), ×2, 49 cm⁻¹, 6.4 km/s, 16 ps, 2.7%; branch 2 at q = (0, 1/11, 0), ×2, 27 cm⁻¹, 4.1 km/s, 34 ps, 2.5%; branch 2 at q = (1/11, 0, −1/7), ×2, 28 cm⁻¹, 4.3 km/s, 27 ps, 2.5%; branch 3 at q = (1/11, 0, 0), ×2, 48 cm⁻¹, 5.7 km/s, 16 ps, 2.3%; branch 3 at q = (0, 0, 1/7), ×2, 40 cm⁻¹, 4.6 km/s, 21 ps, 2.2%; branch 2 at q = (1/11, −1/11, 0), ×2, 29 cm⁻¹, 3.8 km/s, 34 ps, 2.1%. The modes nearest Γ also stand for the longer waves that the mesh misses, so their shares, and those of the lowest frequencies, depend on the mesh.", "It would be 15% higher without four-phonon scattering, 1% higher with one isotope of each element, and 1% lower by relaxation times, which treat every collision as resisting the flow. Tunnelling between modes gives 8% of it, or 0.28 W/(m K), which is left out of the shares of the heat above. Our own correction for the longest sound waves, which phono3py's mesh samples poorly, gives 14% of the conductivity. In grains of 100 nm, whose walls scatter every phonon, it is 2.65 W/(m K), or 77% as much. That includes 0.28 W/(m K) of tunnelling, which was calculated again with the walls' scattering added to the modes' widths. Of the heat in those grains, tunnelling aside, half is carried below 71 cm⁻¹ and nine tenths below 264, and the lowest three branches carry 60%. With tunnelling, the conductivity within such a grain is 3.60 W/(m K) along a, 3.33 along b and 1.70 along c. Tunnelling isn't calculated again for the mean values without four-phonon scattering and with one isotope of each element, but is held at 0.28 W/(m K).", "By the fitted force constants, the lowest optical mode at Γ is 100 cm⁻¹, moving the atoms mostly along a, with 53% of its kinetic energy on Ba, 30% on O (13% on O3) and 13% on Fe; and the lowest mode of the waves that double the cell, at q = (1/2, 0, 1/2), is 54 cm⁻¹, with 72% of its kinetic energy on Ba and 25% on O (12% on O1). A mode can be low because its atoms are heavy, so these shares needn't show which atom is held most loosely.", "A separate calculation of its harmonic spectrum, by frozen waves, found no imaginary mode at its own wavevectors.", "The remaining notes are on the crystal's structure and ground state.", "The crystal's relaxation began in space group R-3 with 10 atoms in the primitive cell, and didn't keep that symmetry.", "The magnetic order is undecided, since the states that were compared may fill their orbitals differently.", "Against the structure on which the magnetic orders were first compared, the lowest one's relaxation strains the crystal by up to 3.3% and shifts atoms by up to 0.12 Å."]}, "run_times": {"this_property": ["Drawing of randomly displaced supercells: 3 s on 4 vCPUs (AMD EPYC).", "r²SCAN+U single point, 74 runs (spin-polarised): from 34 s (60 atoms, 24 k-points) to 3.1 min (100 atoms, 36 k-points) on 16 vCPUs (AMD EPYC), summing to 1.8 h.", "PBEsol+U single point, 4 runs (20 atoms, spin-polarised): from 9 s (24 k-points, light settings) to 20 s (48 k-points) on 4 vCPUs (AMD EPYC), summing to 56 s.", "PBEsol+U single point, 2 runs (20 atoms, spin-polarised): 22 s (192 k-points) and 22 s (160 k-points) on 16 vCPUs (AMD EPYC).", "PBEsol+U search for the lowest filling of the orbitals, 2 runs (20 atoms, 18 k-points, spin-polarised, light settings): 11 to 13 s each on 4 vCPUs (AMD EPYC).", "PBEsol+U relaxation (20 atoms, 72 k-points, spin-polarised, 10 steps): 24 s on 16 vCPUs (AMD EPYC).", "PBEsol+U single point with band energies, 2 runs (20 atoms, 160 k-points, spin-polarised): 22 s (bands at 52 k-points) and 31 s (bands at 288 k-points) on 16 vCPUs (AMD EPYC).", "PBEsol+U DFPT permittivity and Born charges with their ground state (20 atoms, 160 k-points, further k-points of its own for the field's response, spin-polarised): 89 s on 16 vCPUs (AMD EPYC).", "phono3py and FourPhonon, phonon Boltzmann transport with three-phonon scattering and randomly sampled four-phonon processes, after a fit of force constants to given forces (10 atoms, 847 three-phonon q-points): 7.7 min on 16 vCPUs (AMD EPYC).", "Together these used 31 vCPU-hours."]}}